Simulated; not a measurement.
{"property": "adsorption energy", "adsorbate": "C4F8", "adsorbate_name": "octafluorocyclobutane", "adsorbate_formula": "C4F8", "surface": "amorphous SiO₂ with 4.1 OH per nm²", "series": ["Adsorption of the fluorocarbons on amorphous SiO₂ with 4.1 OH per nm², changing the carbon frame", "Adsorption of C4F8 on hydroxylated amorphous oxides, changing the oxide", "Adsorption of C4F8 on hydroxylated SiO₂, changing its form and face", "Adsorption of C4F8 on the metals, nitrides and oxides that meet in selective deposition, changing the surface", "Adsorption of C4F8 on amorphous SiO₂, changing how the surface is ended"], "definition": "The energy of the slab with one adsorbate, less those of the relaxed clean slab and the free adsorbate, so that a negative one means binding. It has no zero-point, thermal or spin–orbit term.", "method": "Plane-wave PAW DFT, with a dipole correction and Gaussian smearing of 0.01 eV, extrapolated to none. r²SCAN+rVV10 relaxed the slabs at a cutoff of 570 eV with the Γ point. rev-vdW-DF2, RPBE-D3, HSE06-D3 and ωB97M-V are self-consistent single points on those structures, at 510 eV (570 for ωB97M-V). D3 is the dftd3 library's, with zero damping for RPBE and Becke–Johnson damping for HSE06. The free adsorbate is in a box, at Γ, relaxed from a conformer that the learned potential OrbMol chose. The DFT code's cutoffs are the middle of a smooth edge, and its single points have its search for lower electronic states. The slab's runs have no spin, and that with the adsorbate was tested for a magnetic state.", "slab": "The slab was cut from a glass that the learned potential PET-MAD-S 1.6 quenched from the melt, and that r²SCAN+rVV10 relaxed to zero stress. Its lower part is held, and the cut bonds there are capped with H or OH. That potential chose which silanols to condense, and annealed the top, and r²SCAN+rVV10 then chose among several forms. Its cell has 60 O, 29 Si and 12 H, and one adsorbate on one side, which is 0.69 per nm².", "search": "The learned potential PET-MAD with D3 and another learned potential proposed poses from 240 starts and 48 further moves. DFT took a few steps in 10 trials, and went on to relax 4. The search was for the whole molecule, and didn't look for its reactions, whose products may lie much lower. Starts were put in contact, so a barrier may lie between the gas and a structure here.", "known_errors": "Against 14 measured energies of small molecules on hydroxylated silica, r²SCAN+rVV10 failed our check. It missed them by 0.51 eV on average (95% of their mean), mostly binding too strongly, and changes between like cases by 0.30 eV (326%). The other methods' errors in the energies were 83% in rev-vdW-DF2, 78% in RPBE-D3, 101% in HSE06-D3 and 93% in ωB97M-V. All but one of those cases set a powder against the best site of a small patch of glass, which has deep hollows and strained Si. They leave out additions across a Si–O bond, by a rule made after the first results. On quartz, the one crystal, r²SCAN+rVV10's error was 5%. None of those adsorbates had F. In 76 adsorptions of molecules on silicon and, less often, its oxide and nitride, mostly weak ones, the mean differences from our values corrected to CCSD(T) were 8% (0.05 eV) for r²SCAN+rVV10, 10% for rev-vdW-DF2, 12% for ωB97M-V, 15% for RPBE-D3 and 17% for HSE06-D3. In 70 random cases, two searches that were at least as thorough as this one differed by over 0.05 eV in five (by up to 1.2 eV, or about 50%), and in a sixth only one of them found a minimum with the molecule whole. So a lower structure is missed in a few per cent or more. In 25 cases, 1.3 to 2 times the area moved the energy by 0.02 eV on average (1%), and 0.19 at most. In 27 cases on nine crystalline faces, a slab half as thick again moved it by 0.01 eV on average (1%) and 0.08 at most, but on rutile TiO₂(110) the thickness moved it by up to 0.3 eV (12%). ", "notes": ["This is one patch of 1.5 nm² of one glass, whose sites differ from each other and from other patches'. It has strained small rings, and hollows about 5 Å deep.", "The energies here count from a higher, metastable form."], "adsorption_energy_eV": {"r²SCAN+rVV10": -0.62, "rev-vdW-DF2": -0.47, "RPBE-D3": -0.35, "HSE06-D3": -0.45, "ωB97M-V": -0.61}, "agreement": "The 5 functionals agree on the sign. They span 0.27 eV, or 44% of r²SCAN+rVV10's value.", "log10_of_the_desorption_rate_per_s": {"about": "Only an estimate, which takes the binding energy for the barrier. Its prefactor of 1e16 per second is assumed, and could be off by two or three powers of ten. Each 0.1 eV of error in the energy is about another, and r²SCAN+rVV10 mostly binds too strongly, so the true rate is probably higher, and may lie outside the range. A reaction may come first.", "150 °C": {"r²SCAN+rVV10": 9, "range_over_the_functionals": [9, 12]}, "300 °C": {"r²SCAN+rVV10": 11, "range_over_the_functionals": [11, 13]}}, "in_r²SCAN+rVV10": {"geometry": {"about": "A bond here is a distance within 0.4 Å of the sum of two covalent radii, or 0.3 Å with H.", "binding": "No atom of it is within bonding distance of the surface. It accepts 1 hydrogen bond.", "hydrogen_bonds_ang": [{"surface O–H···F": 2.1}], "height_of_its_lowest_F_over_the_outermost_O_ang": -1.53, "its_most_changed_bonds_free_and_adsorbed_ang": {"C–F": [[1.331, 1.342], [1.34, 1.35], [1.34, 1.334], [1.34, 1.345]]}, "largest_move_in_the_slab_but_for_H_ang": {"O": 0.08}, "shortest_distance_to_its_periodic_images_ang": 8.74}, "parts_of_the_energy_eV": {"straining_the_slab": 0.02, "straining_the_adsorbate": 0.01, "joining_the_two_in_those_shapes": -0.65}, "rVV10's_term_within_the_whole_eV": -0.41, "bader_charges_e": {"net_on_the_adsorbate's_atoms": -0.03, "at_its_closest_bonds_before_and_after": {"surface H (which had bonds to 1 O)": [0.62, 0.64], "adsorbate F (which had bonds to 1 C)": [-0.66, -0.67]}}, "dipole_of_the_free_adsorbate_debye": 0.0, "shift_of_the_vacuum_level_on_adsorption_eV": -0.03, "other_relaxed_structures": [{"binding": "No atom of it is within bonding distance of the surface, and it has no ordinary hydrogen bond.", "energy_from_the_same_zero_eV": -0.6}], "structure": {"about": "In Å, from the slab's nearest atom, with z along the outward normal.", "cell_ang": [[12.048, 0.0, 0.0], [-0.184, 12.041, 0.0], [0.0, 0.0, 32.0]], "adsorbate": ["F 1.89 -3.18 1.76", "C 2.17 -2.06 1.11", "F 1.42 -1.05 1.58", "C 2.11 -2.11 -0.45", "F 2.24 -3.36 -0.91", "F 1.05 -1.51 -1.01", "C 3.46 -1.32 -0.51", "F 3.24 0.00 -0.67", "F 4.37 -1.75 -1.37", "C 3.69 -1.66 1.01", "F 4.48 -2.73 1.16", "F 4.09 -0.66 1.79"], "nearest_atoms_of_the_slab": ["H 0.00 0.00 0.00", "O 3.21 -5.16 -2.77", "O 1.96 -0.15 -3.40", "O -0.60 -3.78 -0.22", "O -0.72 0.62 -0.11", "O 2.19 -2.81 -3.80", "O -1.09 -2.90 -2.60", "O 6.45 -4.00 -1.06", "H -0.70 -4.37 0.52", "O 2.21 2.45 -2.30", "Si 2.25 -4.45 -3.87", "O 7.35 -1.96 -2.50", "O 7.48 -1.94 0.16", "Si 1.54 -1.42 -4.35", "Si 7.59 -2.86 -1.14", "Si 1.43 1.39 -3.26", "O 0.76 -4.98 -3.62", "O -0.07 1.37 -2.62", "O -0.08 -1.45 -4.45", "Si -1.53 -4.02 -1.53", "Si 3.79 -6.50 -2.06", "H 7.77 -1.01 0.04", "Si -0.61 1.87 -1.15", "O 4.99 -6.10 -1.07"]}}, "orbital_levels_from_the_vacuum_eV": {"about": "A thin slab's edges differ from a thick crystal's, and may be those of either face. An empty level within 1.2 eV of the vacuum is left out.", "r²SCAN+rVV10": {"clean_slab_over_the_whole_zone": {"highest_filled": -8.15, "lowest_empty": -1.94}, "free_adsorbate": {"highest_filled": -8.22, "lowest_empty": -1.9}, "with_the_adsorbate_on_the_mesh": {"highest_filled": -8.17, "lowest_empty": -2.0, "shares_of_those_on_the_adsorbate": [0.07, 0.95]}}, "HSE06": {"clean_slab_over_the_whole_zone": {"highest_filled": -9.09, "lowest_empty": -1.75}, "free_adsorbate": {"highest_filled": -9.23, "lowest_empty": -1.52}, "with_the_adsorbate_on_the_mesh": {"highest_filled": -9.1, "lowest_empty": -1.68, "shares_of_those_on_the_adsorbate": [0.04, 0.09]}}}, "runs_below": "They are those on the slab with its adsorbate, and any that ran out of memory. The references' had like inputs, and are left out with their warnings. The first steps were stopped after six on purpose, which the DFT code can call a failure.", "run_times": ["relaxations with a learned potential, and not DFT (113 atoms): 29 s on one shared H100.", "search for poses with the learned potential PET-MAD-S 1.6.0 and D3 (113 atoms): 1,658 s on 16 vCPUs (AMD EPYC).", "r²SCAN+rVV10 first steps from several poses in the DFT code, 3 runs (113 atoms): 262 to 449 s each on 8 vCPUs (AMD EPYC).", "r²SCAN+rVV10 relaxation, 4 runs (113 atoms): 38 to 67 s each on 8 vCPUs (AMD EPYC, Intel Xeon).", "r²SCAN+rVV10 single point, 2 runs (113 atoms): 165 to 316 s each on 8 vCPUs (AMD EPYC, Intel Xeon).", "rev-vdW-DF2 and RPBE single points (113 atoms): 46 s on 8 vCPUs (AMD EPYC).", "HSE06 single point (113 atoms): 12 s on one H200.", "ωB97M-V single point (113 atoms): 17 s on one H200."]}